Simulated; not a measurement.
{"material": "amorphous Sr₀.₈Zr₀.₂O₀.₈₇N₀.₂₂ on Si₃Ge", "family": "amorphous insulators on silicon, germanium and other cubic channels", "design": {"channel": "Si3Ge", "host": "Sr", "guest": "Zr", "share": 0.2, "nitrogen": 0.2}, "what": "one cell of amorphous Sr₀.₈Zr₀.₂O₀.₈₇N₀.₂₂", "formula": "Sr37Zr9N10O40", "method": "Quenched from the melt with the learned potential PET-MAD, which also gave the vibrations, and relaxed with its cell in r²SCAN (our DFT code). The gap with vibrations is from one snapshot, so its difference from the gap at rest is noisy. A gap is at Γ. It passes over one filled level for every 20 anions, and up to as many empty ones that are spread over fewer than ten atoms. The optical permittivity is from r²SCAN in VASP.", "check_against_measurements": {"summary": "This method failed its check, against internal photoemission from one group on 12 channels and photoemission from seven groups on silicon. Between channels, a change in the insulator's conduction edge over the channel's valence edge was 0.68 eV off (root mean square), where 0.5 was allowed and predicting no change gives 0.70. A change of insulator was 0.69 eV off for electrons, against 0.64, and 0.87 for holes, against 0.92. Without silica, both were about twice as far off as predicting no change. Against internal photoemission, the conduction edges of insulators other than silica lay 0.5 eV too low on silicon, on average, and 0.5 eV too high on germanium. Barriers for holes were 0.7 eV too high on average, and Al₂O₃'s and HfO₂'s on silicon 0.9 to 2.3 eV too high. Nine of the alloy channels weren't compared, SiGe among them. The channel's gap, which the barrier for electrons subtracts, is unchecked, as are the density, the permittivity and the bonds.", "properties": {}}, "caveats": ["By our own rule, a cell is partly crystallised if its cations' strongest Bragg peak is over half a perfect crystal's. Glassy ones have 0.15 to 0.4 of it, and some lie between.", "The hybrid's gaps of these glasses can miss those of real films by about 2 eV either way. Silica's is 9.9 eV against a measured 8.9 (Afanas'ev and Stesmans, 2000)."], "quench_ps": 13.8, "partly_crystallised": false, "gap_ev": {"r2scan": 1.215, "hse06": 1.886, "dielectric_dependent_pbe0": 2.857, "dielectric_dependent_pbe0_with_vibrations": 2.808}, "cations": {"Sr": {"anions_around": 4.946, "median_bond_angstrom": 2.544}, "Zr": {"anions_around": 4.444, "median_bond_angstrom": 2.031}}, "largest_force_left_ev_angstrom": 0.055, "structure_from_learned_potential": {"lattice_angstrom": [[12.765, 0.0, 0.0], [0.0, 12.765, 0.0], [0.0, 0.0, 12.765]], "sites_fractional": [["O", 0.8087, 0.7818, 0.5524], ["Sr", 0.1195, 0.5053, 0.7038], ["Sr", 0.8069, 0.5219, 0.41], ["O", 0.217, 0.6077, 0.8265], ["Sr", 0.1592, 0.2426, 0.999], ["Sr", 0.3426, 0.765, 0.9555], ["N", 0.9562, 0.6165, 0.2984], ["N", 0.4747, 0.051, 0.564], ["O", 0.8595, 0.1144, 0.7268], ["Zr", 0.0045, 0.387, 0.4977], ["Sr", 0.201, 0.2312, 0.7116], ["O", 0.6763, 0.5547, 0.2603], ["Sr", 0.3451, 0.5751, 0.1927], ["O", 0.476, 0.7104, 0.3151], ["Sr", 0.1097, 0.9797, 0.0317], ["Sr", 0.3492, 0.6604, 0.7039], ["Sr", 0.1165, 0.9387, 0.4482], ["N", 0.2913, 0.9144, 0.3726], ["Sr", 0.3416, 0.0138, 0.1914], ["N", 0.0301, 0.1227, 0.382], ["Sr", 0.5833, 0.4425, 0.1271], ["Sr", 0.8355, 0.9312, 0.1055], ["O", 0.6423, 0.1704, 0.3989], ["O", 0.2273, 0.3728, 0.1421], ["O", 0.4761, 0.6218, 0.057], ["Zr", 0.5735, 0.6245, 0.9189], ["N", 0.0054, 0.9031, 0.2164], ["N", 0.0868, 0.1332, 0.14], ["Sr", 0.3009, 0.0987, 0.4602], ["O", 0.4622, 0.5702, 0.8291], ["Sr", 0.4185, 0.2427, 0.9038], ["O", 0.7385, 0.7801, 0.0822], ["N", 0.9637, 0.908, 0.6968], ["O", 0.4778, 0.7656, 0.5764], ["O", 0.3298, 0.217, 0.3041], ["O", 0.6898, 0.9384, 0.7152], ["O", 0.3301, 0.8347, 0.7811], ["O", 0.1121, 0.4232, 0.3853], ["Sr", 0.4879, 0.9006, 0.7063], ["Sr", 0.9934, 0.1302, 0.577], ["Sr", 0.8255, 0.1794, 0.3824], ["Sr", 0.0824, 0.5188, 0.1566], ["O", 0.8268, 0.03, 0.5141], ["Zr", 0.9887, 0.0629, 0.2404], ["O", 0.5759, 0.1935, 0.7384], ["Sr", 0.646, 0.685, 0.6218], ["O", 0.6848, 0.5299, 0.9942], ["Sr", 0.973, 0.7114, 0.6311], ["Sr", 0.171, 0.7876, 0.2122], ["O", 0.432, 0.3781, 0.0377], ["O", 0.0603, 0.3182, 0.6272], ["Zr", 0.0725, 0.6039, 0.4045], ["Zr", 0.3732, 0.2902, 0.1574], ["O", 0.2624, 0.8869, 0.0755], ["O", 0.9528, 0.5561, 0.0213], ["Sr", 0.7131, 0.0987, 0.8318], ["Sr", 0.1446, 0.2582, 0.2831], ["O", 0.8645, 0.3466, 0.4471], ["N", 0.9832, 0.5357, 0.5299], ["O", 0.6972, 0.6539, 0.8076], ["Sr", 0.0742, 0.6678, 0.9256], ["O", 0.257, 0.3306, 0.8582], ["O", 0.5485, 0.7847, 0.9266], ["O", 0.0604, 0.7568, 0.4572], ["Sr", 0.9051, 0.7969, 0.3542], ["O", 0.528, 0.2654, 0.1992], ["Sr", 0.8358, 0.5287, 0.8693], ["Sr", 0.4874, 0.8963, 0.4047], ["O", 0.3481, 0.1143, 0.77], ["Zr", 0.4417, 0.1675, 0.6585], ["O", 0.3379, 0.1739, 0.0619], ["O", 0.3582, 0.27, 0.5657], ["Zr", 0.9542, 0.0221, 0.8126], ["Sr", 0.7324, 0.8218, 0.8857], ["N", 0.8537, 0.9816, 0.9224], ["Sr", 0.8105, 0.6155, 0.1304], ["O", 0.978, 0.6037, 0.7797], ["Sr", 0.5586, 0.7856, 0.1395], ["O", 0.2097, 0.6247, 0.3175], ["O", 0.099, 0.0784, 0.8626], ["O", 0.1686, 0.0668, 0.5931], ["O", 0.8242, 0.0843, 0.2191], ["Sr", 0.6277, 0.108, 0.2236], ["Sr", 0.6628, 0.113, 0.5697], ["Sr", 0.2169, 0.9723, 0.7457], ["Sr", 0.2937, 0.4368, 0.4566], ["O", 0.243, 0.579, 0.5618], ["Sr", 0.497, 0.283, 0.3886], ["Zr", 0.5543, 0.5788, 0.358], ["O", 0.5231, 0.9564, 0.2228], ["O", 0.6384, 0.56, 0.4888], ["Zr", 0.8215, 0.921, 0.6233], ["Sr", 0.3151, 0.4961, 0.9393], ["O", 0.2047, 0.6362, 0.0708], ["Sr", 0.3161, 0.7243, 0.4472], ["N", 0.4495, 0.4661, 0.3256]]}, "structure_after_r2scan": {"lattice_angstrom": [[12.605, 0.173, 0.382], [0.173, 12.874, 0.442], [0.382, 0.442, 12.67]], "sites_fractional": [["O", 0.7866, 0.7877, 0.5587], ["Sr", 0.1333, 0.4821, 0.717], ["Sr", 0.8056, 0.5152, 0.4229], ["O", 0.2269, 0.5694, 0.8388], ["Sr", 0.1103, 0.3378, 0.0059], ["Sr", 0.357, 0.7767, 0.969], ["N", 0.9498, 0.6288, 0.3072], ["N", 0.4658, 0.0452, 0.553], ["O", 0.8437, 0.1045, 0.715], ["Zr", 0.01, 0.3903, 0.4988], ["Sr", 0.1622, 0.1942, 0.7315], ["O", 0.6817, 0.5445, 0.268], ["Sr", 0.355, 0.5929, 0.215], ["O", 0.4798, 0.7047, 0.3174], ["Sr", 0.2075, 0.0651, 0.9878], ["Sr", 0.3486, 0.6534, 0.7115], ["Sr", 0.0978, 0.9406, 0.4271], ["N", 0.2919, 0.9146, 0.3728], ["Sr", 0.3659, 0.0087, 0.198], ["N", 0.0333, 0.1322, 0.3596], ["Sr", 0.5832, 0.4447, 0.1339], ["Sr", 0.8494, 0.9366, 0.1085], ["O", 0.6457, 0.1762, 0.3825], ["O", 0.252, 0.3876, 0.129], ["O", 0.4823, 0.6081, 0.0625], ["Zr", 0.5909, 0.6291, 0.9245], ["N", 0.0085, 0.9202, 0.2337], ["N", 0.1023, 0.1724, 0.1143], ["Sr", 0.2839, 0.0901, 0.4527], ["O", 0.4865, 0.5906, 0.8274], ["Sr", 0.4023, 0.2561, 0.8698], ["O", 0.7652, 0.7763, 0.0914], ["N", 0.9212, 0.8799, 0.7334], ["O", 0.4709, 0.7682, 0.58], ["O", 0.3347, 0.197, 0.2793], ["O", 0.6679, 0.9464, 0.7127], ["O", 0.3145, 0.8184, 0.7916], ["O", 0.1179, 0.4313, 0.3781], ["Sr", 0.4726, 0.8996, 0.706], ["Sr", 0.977, 0.1398, 0.5584], ["Sr", 0.8314, 0.1904, 0.3645], ["Sr", 0.1035, 0.5339, 0.1855], ["O", 0.8269, 0.0268, 0.5072], ["Zr", 0.0029, 0.0817, 0.2157], ["O", 0.5452, 0.1918, 0.7202], ["Sr", 0.633, 0.6764, 0.6366], ["O", 0.7003, 0.5347, 0.0082], ["Sr", 0.9423, 0.6958, 0.648], ["Sr", 0.1704, 0.8103, 0.1998], ["O", 0.4526, 0.3633, 0.0044], ["O", 0.0682, 0.3127, 0.6217], ["Zr", 0.0603, 0.621, 0.4147], ["Zr", 0.3836, 0.274, 0.1274], ["O", 0.2855, 0.9082, 0.0741], ["O", 0.9847, 0.5167, 0.0392], ["Sr", 0.6822, 0.0957, 0.8247], ["Sr", 0.1558, 0.2668, 0.2739], ["O", 0.8733, 0.3351, 0.4616], ["N", 0.9745, 0.5332, 0.5379], ["O", 0.7206, 0.6522, 0.8117], ["Sr", 0.0901, 0.6513, 0.9277], ["O", 0.2196, 0.3103, 0.8517], ["O", 0.5646, 0.7836, 0.9416], ["O", 0.0342, 0.7626, 0.472], ["Sr", 0.885, 0.8094, 0.3629], ["O", 0.5299, 0.2667, 0.1862], ["Sr", 0.8468, 0.5146, 0.8831], ["Sr", 0.4919, 0.8942, 0.4141], ["O", 0.3234, 0.0868, 0.7654], ["Zr", 0.416, 0.1536, 0.6468], ["O", 0.3712, 0.1558, 0.0393], ["O", 0.3422, 0.2582, 0.5484], ["Zr", 0.9281, 0.0134, 0.8166], ["Sr", 0.752, 0.8206, 0.8908], ["N", 0.8137, 0.9979, 0.9289], ["Sr", 0.8273, 0.6055, 0.1421], ["O", 0.9923, 0.5878, 0.7934], ["Sr", 0.579, 0.7848, 0.1454], ["O", 0.2028, 0.6446, 0.3243], ["O", 0.0807, 0.0489, 0.8448], ["O", 0.14, 0.0514, 0.5842], ["O", 0.8381, 0.1027, 0.2018], ["Sr", 0.6423, 0.1128, 0.2098], ["Sr", 0.6538, 0.1152, 0.5583], ["Sr", 0.1848, 0.9376, 0.7287], ["Sr", 0.2903, 0.4365, 0.4717], ["O", 0.2472, 0.5779, 0.5748], ["Sr", 0.4826, 0.2708, 0.3745], ["Zr", 0.5575, 0.5725, 0.3696], ["O", 0.5533, 0.9501, 0.2272], ["O", 0.6358, 0.5609, 0.5022], ["Zr", 0.8055, 0.9199, 0.6287], ["Sr", 0.3406, 0.5117, 0.9689], ["O", 0.2207, 0.6543, 0.0756], ["Sr", 0.3129, 0.7271, 0.4498], ["N", 0.4507, 0.467, 0.3436]]}, "run_times": ["r²SCAN and HSE06 on the channel's crystal in our DFT code (8 atoms): 120 s on 16 vCPUs (Intel Xeon).", "melt, quench and vibrations of the glass with PET-MAD, 6 runs (96 atoms): 698 to 1,568 s each on 4 vCPUs (AMD EPYC, Intel Xeon).", "r²SCAN relaxation of the glass in our DFT code, with no result: 223 s on 16 vCPUs (AMD EPYC).", "r²SCAN relaxation of the glass in our DFT code, 5 runs (96 atoms): 232 to 1,030 s each on 16 vCPUs (AMD EPYC, Intel Xeon).", "levels of the glass in our DFT code, once with HSE06 and twice with dielectric-dependent PBE0, 5 runs (96 atoms): 337 to 606 s each on 16 vCPUs (AMD EPYC, Intel Xeon).", "melt and quench of the insulator on the channel with PET-MAD, 10 runs (218 atoms): 404 to 1,554 s each on 16 vCPUs (AMD EPYC, Intel Xeon).", "r²SCAN relaxation of the stack in our DFT code, 10 runs (218 atoms): 232 to 1,118 s each on 16 vCPUs (AMD EPYC, Intel Xeon)."]}